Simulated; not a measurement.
{"formula": "Y3AlO6", "space_group": "Cmc2_1", "property": "infrared spectrum", "method": {"name": "r²SCAN, from the harmonic vibrations at Γ and the Born charges", "program": "dft", "known_error": "In our tests of r²SCAN on 200 measured infrared and Raman lines of 41 crystals, half of the frequencies were within 1.6% and nine in ten within 7%, soft ones worst, but no intensity was compared with a measurement."}, "notes": ["By symmetry, the optical modes are 13A2, seen in Raman spectra alone; and 16A1 + 12B1 + 16B2, seen in both Raman and infrared spectra.", "Only a few kinds of bond are examined in naming a mode's motion, so it may also stretch others.", "The lines are at their harmonic, transverse frequencies. Stability away from Γ wasn't calculated. Intensities are areas, averaged over directions and for a mole of the formula as it's written. A relative one has the largest as 100, and is null where symmetry forbids the line. Brackets give the direction of the field that is absorbed. Only the main shares of the kinetic energy are given.", "The remaining notes are on the crystal's structure and ground state.", "The gap in r²SCAN is typically 20 to 30% too narrow, by our tests."], "caution": "Some of these results are doubtful; see the notes after them.", "values": {"infrared_active_lines": 44, "strongest_line_cm-1": 401, "its_intensity_km_per_mol": 725, "total_intensity_km_per_mol": 7845, "highest_polar_longitudinal_frequency_cm-1": 800, "lines": [{"frequency_cm-1": 100, "symmetry": "A2", "relative_intensity": null, "raman_active": true, "kinetic_energy": "Y 83%"}, {"frequency_cm-1": 133, "symmetry": "B1 (∥ a)", "relative_intensity": 2, "raman_active": true, "kinetic_energy": "Y 94%"}, {"frequency_cm-1": 144, "symmetry": "B1 (∥ a)", "relative_intensity": 0, "raman_active": true, "kinetic_energy": "Y 90%"}, {"frequency_cm-1": 145, "symmetry": "A1 (∥ c)", "relative_intensity": 4, "raman_active": true, "kinetic_energy": "Y 74%, O 24%"}, {"frequency_cm-1": 150, "symmetry": "B2 (∥ b)", "relative_intensity": 5, "raman_active": true, "kinetic_energy": "Y 93%"}, {"frequency_cm-1": 157, "symmetry": "A2", "relative_intensity": null, "raman_active": true, "kinetic_energy": "Y 93%"}, {"frequency_cm-1": 168, "symmetry": "A2", "relative_intensity": null, "raman_active": true, "kinetic_energy": "Y 67%, O 32%"}, {"frequency_cm-1": 173, "symmetry": "A1 (∥ c)", "relative_intensity": 2, "raman_active": true, "kinetic_energy": "Y 95%"}, {"frequency_cm-1": 180, "symmetry": "B2 (∥ b)", "relative_intensity": 1, "raman_active": true, "kinetic_energy": "Y 95%"}, {"frequency_cm-1": 183, "symmetry": "A1 (∥ c)", "relative_intensity": 30, "raman_active": true, "kinetic_energy": "O 66%, Y 30%", "motion": "stretches Y–O"}, {"frequency_cm-1": 186, "symmetry": "A1 (∥ c)", "relative_intensity": 3, "raman_active": true, "kinetic_energy": "Y 66%, O 17%, Al 17%"}, {"frequency_cm-1": 193, "symmetry": "A2", "relative_intensity": null, "raman_active": true, "kinetic_energy": "Y 84%"}, {"frequency_cm-1": 209, "symmetry": "B1 (∥ a)", "relative_intensity": 71, "raman_active": true, "kinetic_energy": "O 45%, Y 37%, Al 18%", "motion": "shifts AlO₄ groups"}, {"frequency_cm-1": 219, "symmetry": "B2 (∥ b)", "relative_intensity": 7, "raman_active": true, "kinetic_energy": "Y 54%, O 28%, Al 18%"}, {"frequency_cm-1": 227, "symmetry": "A2", "relative_intensity": null, "raman_active": true, "kinetic_energy": "O 46%, Y 43%"}, {"frequency_cm-1": 238, "symmetry": "B2 (∥ b)", "relative_intensity": 46, "raman_active": true, "kinetic_energy": "Y 67%, O 24%"}, {"frequency_cm-1": 245, "symmetry": "B1 (∥ a)", "relative_intensity": 17, "raman_active": true, "kinetic_energy": "O 96%", "motion": "turns AlO₄ groups"}, {"frequency_cm-1": 257, "symmetry": "A1 (∥ c)", "relative_intensity": 0, "raman_active": true, "kinetic_energy": "O 52%, Y 35%"}, {"frequency_cm-1": 259, "symmetry": "A2", "relative_intensity": null, "raman_active": true, "kinetic_energy": "O 81%", "motion": "turns AlO₄ groups"}, {"frequency_cm-1": 261, "symmetry": "B2 (∥ b)", "relative_intensity": 63, "raman_active": true, "kinetic_energy": "Y 59%, O 24%, Al 17%"}, {"frequency_cm-1": 281, "symmetry": "A1 (∥ c)", "relative_intensity": 28, "raman_active": true, "kinetic_energy": "O 59%, Y 30%"}, {"frequency_cm-1": 293, "symmetry": "B1 (∥ a)", "relative_intensity": 23, "raman_active": true, "kinetic_energy": "Y 83%"}, {"frequency_cm-1": 305, "symmetry": "A1 (∥ c)", "relative_intensity": 3, "raman_active": true, "kinetic_energy": "Y 68%, O 26%"}, {"frequency_cm-1": 309, "symmetry": "B2 (∥ b)", "relative_intensity": 0, "raman_active": true, "kinetic_energy": "O 52%, Y 38%"}, {"frequency_cm-1": 310, "symmetry": "A2", "relative_intensity": null, "raman_active": true, "kinetic_energy": "O 83%", "motion": "turns AlO₄ groups"}, {"frequency_cm-1": 329, "symmetry": "A1 (∥ c)", "relative_intensity": 69, "raman_active": true, "kinetic_energy": "O 80%", "motion": "stretches Y–O"}, {"frequency_cm-1": 330, "symmetry": "B1 (∥ a)", "relative_intensity": 19, "raman_active": true, "kinetic_energy": "O 92%", "motion": "stretches Y–O"}, {"frequency_cm-1": 349, "symmetry": "B2 (∥ b)", "relative_intensity": 11, "raman_active": true, "kinetic_energy": "O 89%", "motion": "turns AlO₄ groups"}, {"frequency_cm-1": 353, "symmetry": "B1 (∥ a)", "relative_intensity": 21, "raman_active": true, "kinetic_energy": "O 96%", "motion": "stretches Y–O"}, {"frequency_cm-1": 362, "symmetry": "B2 (∥ b)", "relative_intensity": 31, "raman_active": true, "kinetic_energy": "O 95%", "motion": "bends AlO₄ groups"}, {"frequency_cm-1": 365, "symmetry": "B1 (∥ a)", "relative_intensity": 10, "raman_active": true, "kinetic_energy": "O 96%", "motion": "turns AlO₄ groups"}, {"frequency_cm-1": 365, "symmetry": "A2", "relative_intensity": null, "raman_active": true, "kinetic_energy": "O 95%", "motion": "stretches Y–O"}, {"frequency_cm-1": 365, "symmetry": "A1 (∥ c)", "relative_intensity": 37, "raman_active": true, "kinetic_energy": "O 92%", "motion": "stretches Y–O"}, {"frequency_cm-1": 374, "symmetry": "A2", "relative_intensity": null, "raman_active": true, "kinetic_energy": "O 97%", "motion": "stretches Y–O"}, {"frequency_cm-1": 400, "symmetry": "B1 (∥ a)", "relative_intensity": 88, "raman_active": true, "kinetic_energy": "O 80%, Al 18%", "motion": "bends AlO₄ groups"}, {"frequency_cm-1": 401, "symmetry": "B2 (∥ b)", "relative_intensity": 100, "raman_active": true, "kinetic_energy": "O 74%, Al 23%", "motion": "bends AlO₄ groups"}, {"frequency_cm-1": 403, "symmetry": "A1 (∥ c)", "relative_intensity": 78, "raman_active": true, "kinetic_energy": "O 83%", "motion": "stretches Y–O"}, {"frequency_cm-1": 416, "symmetry": "A2", "relative_intensity": null, "raman_active": true, "kinetic_energy": "O 89%", "motion": "stretches Y–O"}, {"frequency_cm-1": 429, "symmetry": "A1 (∥ c)", "relative_intensity": 6, "raman_active": true, "kinetic_energy": "O 93%", "motion": "stretches Y–O"}, {"frequency_cm-1": 432, "symmetry": "B1 (∥ a)", "relative_intensity": 32, "raman_active": true, "kinetic_energy": "O 93%", "motion": "stretches Y–O"}, {"frequency_cm-1": 447, "symmetry": "B2 (∥ b)", "relative_intensity": 0, "raman_active": true, "kinetic_energy": "O 98%", "motion": "stretches Y–O"}, {"frequency_cm-1": 462, "symmetry": "A2", "relative_intensity": null, "raman_active": true, "kinetic_energy": "O 90%", "motion": "bends AlO₄ groups"}, {"frequency_cm-1": 484, "symmetry": "A1 (∥ c)", "relative_intensity": 29, "raman_active": true, "kinetic_energy": "O 73%, Al 27%", "motion": "bends AlO₄ groups"}, {"frequency_cm-1": 507, "symmetry": "B2 (∥ b)", "relative_intensity": 6, "raman_active": true, "kinetic_energy": "O 79%, Al 15%", "motion": "bends AlO₄ groups"}, {"frequency_cm-1": 541, "symmetry": "B1 (∥ a)", "relative_intensity": 0, "raman_active": true, "kinetic_energy": "O 82%", "motion": "bends AlO₄ groups"}, {"frequency_cm-1": 546, "symmetry": "B2 (∥ b)", "relative_intensity": 0, "raman_active": true, "kinetic_energy": "O 94%", "motion": "stretches Y–O"}, {"frequency_cm-1": 580, "symmetry": "A1 (∥ c)", "relative_intensity": 5, "raman_active": true, "kinetic_energy": "O 95%", "motion": "stretches Y–O"}, {"frequency_cm-1": 596, "symmetry": "A2", "relative_intensity": null, "raman_active": true, "kinetic_energy": "O 97%", "motion": "stretches Y–O"}, {"frequency_cm-1": 627, "symmetry": "B2 (∥ b)", "relative_intensity": 0, "raman_active": true, "kinetic_energy": "O 92%", "motion": "stretches Y–O"}, {"frequency_cm-1": 669, "symmetry": "A1 (∥ c)", "relative_intensity": 19, "raman_active": true, "kinetic_energy": "O 94%", "motion": "stretches Al–O"}, {"frequency_cm-1": 673, "symmetry": "B2 (∥ b)", "relative_intensity": 24, "raman_active": true, "kinetic_energy": "O 80%, Al 19%", "motion": "stretches Al–O"}, {"frequency_cm-1": 680, "symmetry": "B1 (∥ a)", "relative_intensity": 73, "raman_active": true, "kinetic_energy": "O 68%, Al 31%", "motion": "stretches Al–O antisymmetrically"}, {"frequency_cm-1": 687, "symmetry": "B2 (∥ b)", "relative_intensity": 53, "raman_active": true, "kinetic_energy": "O 73%, Al 27%", "motion": "stretches Al–O"}, {"frequency_cm-1": 706, "symmetry": "A1 (∥ c)", "relative_intensity": 0, "raman_active": true, "kinetic_energy": "O 59%, Al 40%", "motion": "stretches Al–O antisymmetrically"}, {"frequency_cm-1": 718, "symmetry": "A2", "relative_intensity": null, "raman_active": true, "kinetic_energy": "O 62%, Al 37%", "motion": "stretches Al–O antisymmetrically"}, {"frequency_cm-1": 733, "symmetry": "A1 (∥ c)", "relative_intensity": 65, "raman_active": true, "kinetic_energy": "O 59%, Al 41%", "motion": "stretches Al–O antisymmetrically"}, {"frequency_cm-1": 757, "symmetry": "B2 (∥ b)", "relative_intensity": 0, "raman_active": true, "kinetic_energy": "O 64%, Al 36%", "motion": "stretches Al–O antisymmetrically"}]}, "structure": {"cell": {"a": 8.818, "b": 11.051, "c": 5.355}, "sites": [["Y", "4a", 0, 0.1032, 0], ["Y", "8b", 0.1927, 0.3941, 0.0447], ["Al", "4a", 0, 0.3056, 0.5813], ["O", "4a", 0, 0.2864, 0.2539], ["O", "4a", 0, 0.4548, 0.7065], ["O", "8b", 0.153, 0.238, 0.7453], ["O", "8b", 0.1605, 0.0157, 0.2738]], "relaxed_in": "r²SCAN", "starting_structure": "a calculated one from the Materials Project"}, "ground_state": {"method": "r²SCAN", "program": "dft", "energy_above_hull_meV_per_atom": 15, "magnetic_order": "none"}, "notes_on_the_results": {"notes": ["The second strongest line, at 400 cm⁻¹, is 88% as strong as the strongest, so a small error could make them change places.", "The Born charges, as means over directions and each element's atoms, are 3.71 for Y, 2.54 for Al and −2.28 for O. A line's dipole needn't follow from the mean Born charges, since their principal values run from −2.81 to −1.91 for O.", "The remaining notes are on the crystal's structure and ground state.", "Learned potentials relaxed some other structures of this formula and put them higher, and DFT didn't calculate them, so one may still be lower."]}, "run_times": {"this_property": ["r²SCAN DFPT Γ-point phonons, permittivity and Born charges with their ground state (20 atoms, 48 k-points, further k-points of its own for the field's response): 39 s on 16 vCPUs (AMD EPYC)."]}}